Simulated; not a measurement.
{"reaction": "SiCl3(NHEt) → SiCl3 + NHEt", "what": "Loss of NHEt from trichloro(ethylamino)silane as a radical, in the gas", "ligands": {"NHEt": "ethylamido"}, "about": "Each species is calculated as one uncharged molecule in vacuum, in its lowest form found, whatever its form in a real solid, liquid or vapour. Molecules are chosen to fill series, and some have never been made.", "series": ["Loss of NHEt from MCl3(NHEt) as a radical, in the gas", "Loss of X from SiCl3X as a radical, in the gas", "Loss of NHEt from Si(NHEt)Z3 as a radical, in the gas"], "method": {"program": "The DFT code, in Gaussian basis sets, with all electrons and scalar relativity (X2C).", "structures": "Shapes, conformers and spins were searched with the learned potential OrbMol-v2. The lowest few of each spin were then relaxed in PBE0-D3(BJ), which also gave the harmonic vibrations. That used x2c-TZVPPall on C and H, and the energies' basis on other atoms.", "energies": "Single points on those structures, each with a search for lower electronic states, in x2c-TZVPPall (quadruple zeta from K on) with added diffuse functions, and with no counterpoise correction. Open shells are unrestricted, and so is a singlet where that lowers it. Each species has the spin that is lowest in ωB97M-V, which is the main method. ωB97M(2) is a double hybrid.", "CCSD(T)": "On restricted Hartree–Fock orbitals, in x2c-TZVPPall, plus MP2's change on going to x2c-QZVPPall with added diffuse functions. Hf to Hg instead have cc-pwCVTZ-PP and cc-pwCVQZ-PP, with core potentials. The valence is correlated, with any shells just under it, and the rest is frozen. It isn't extrapolated to a complete basis.", "thermal_terms": "An ideal gas at 1 bar, of rigid rotors with PBE0-D3(BJ)'s unscaled harmonic vibrations. The entropy of modes under about 100 cm⁻¹ is damped by Grimme's formula. Only one conformer counts, so entropies and free energies of floppy molecules are rough. All the methods share these terms, and the spin–orbit shift.", "charges_and_bond_orders": "Intrinsic charges and spin populations come from the DFT code's own form of intrinsic atomic orbitals, and bond orders are Wiberg–Mayer indices in similar orbitals.", "spin_orbit_coupling": "Only degenerate radicals' first-order lowering is counted, from their PBE0 orbitals, or for a free atom from the DFT code's built-in PBE atom."}, "check_against_measurements": "This reaction counts as unchecked, as the check had too few cases like it. On 36 measured main-group bond enthalpies (nearly all to H, halogens or alkyls, and none of them to Ga or In), ωB97M-V is off by a mean of 10 kJ/mol (3.1%), and passes the marks that were set beforehand.", "check_of_the_search": "Of 139 random reactions that were searched again, with 2.5 times the effort and other random starts, 0 of 263 species and 2 of 32 saddles came out over 4 kJ/mol lower. The largest fall in a barrier was 41 kJ/mol (13%). The reaction enthalpies moved by a mean of 0.1 kJ/mol (0.04%). That leaves out 1 whose repeat hadn't ended.", "products_less_reactants": {"enthalpy_at_298_K_kJ_per_mol": {"ωB97M-V": 439.3, "PBE0-D3(BJ)": 413.5, "r²SCAN-D4": 399.1, "ωB97M(2)": 442.8, "CCSD(T)": 438.2}, "agreement": "The 5 values agree on its sign. They span 44 kJ/mol, or 10% of ωB97M-V's.", "its_parts_kJ_per_mol": {"ωB97M-V electronic energy": 454.1, "spin–orbit shift": 0.0, "PBE0-D3(BJ) zero-point energy": -16.1, "heating to 298 K": 1.4}, "PBE0-D3(BJ)_entropy_at_298_K_J_per_mol_K": 176, "ωB97M-V_Gibbs_energy_at_1_bar_kJ_per_mol": {"298 K": 387, "500 K": 349, "700 K": 312}, "D3(BJ)_dispersion's_part_of_PBE0's_value_kJ_per_mol": 13.6}, "the_broken_bond_in_PBE0-D3(BJ)": {"ligand": "NHEt", "distances_Å": {"Si–N": 1.676}, "bond_order": 0.91, "relaxed_force_constant_N_per_m": 492, "ligand's_intrinsic_charge_e": -0.3, "ligand's_Bader_charge_e": -0.74, "electronic_energy_to_part_the_unrelaxed_fragments_kJ_per_mol": 439, "their_relaxation_afterwards_kJ_per_mol": {"the rest": -2, "the ligand": -11}}, "ceilings_on_the_rate": {"method": "A rough ceiling, as no path was searched: the equilibrium constant, times the rate at which the two products would rejoin if every collision of hard spheres 5 Å across did so, and at most kT/h. A barrier to rejoining, a change of spin or the need to line up makes the real rate lower, perhaps by powers of ten. It's the forward rate alone, in the high-pressure limit, so a small molecule at a reactor's pressure can be far slower, and a surface far faster. The rates aren't checked against measurements, and an error of 10 kJ/mol changes one 8-fold at 300 °C. The methods share their entropies, whose error can be tenfold too, and isn't in the spread.", "200 °C": {"log10_of_the_rate_per_s": {"ωB97M-V": -29.3, "PBE0-D3(BJ)": -26.4, "r²SCAN-D4": -24.9, "ωB97M(2)": -29.7, "CCSD(T)": -29.2}, "spread_across_methods_in_powers_of_ten": 4.8, "in_ωB97M-V": {"set_by": "the products' parting", "ΔH_kJ_per_mol": 438, "log10_of_the_prefactor_of_exp(−ΔH/RT)_per_s": 19.1}}, "300 °C": {"log10_of_the_rate_per_s": {"ωB97M-V": -20.8, "PBE0-D3(BJ)": -18.5, "r²SCAN-D4": -17.1, "ωB97M(2)": -21.1, "CCSD(T)": -20.7}, "spread_across_methods_in_powers_of_ten": 4.0, "in_ωB97M-V": {"set_by": "the products' parting", "ΔH_kJ_per_mol": 437, "log10_of_the_prefactor_of_exp(−ΔH/RT)_per_s": 19.0}}, "400 °C": {"log10_of_the_rate_per_s": {"ωB97M-V": -14.8, "PBE0-D3(BJ)": -12.8, "r²SCAN-D4": -11.7, "ωB97M(2)": -15.1, "CCSD(T)": -14.8}, "spread_across_methods_in_powers_of_ten": 3.4, "in_ωB97M-V": {"set_by": "the products' parting", "ΔH_kJ_per_mol": 436, "log10_of_the_prefactor_of_exp(−ΔH/RT)_per_s": 19.0}}}, "species": [{"species": "SiCl3(NHEt)", "name": "trichloro(ethylamino)silane", "formula": "C2H6Cl3NSi", "spin": "singlet", "starts_relaxed": {"by the learned potential": 24, "by DFT, until clearly higher": 3}, "in_PBE0-D3(BJ)": {"bonds_to_the_centre": [{"ligand": "Cl", "count": 2, "distances_Å": {"Si–Cl": 2.033}, "bond_order": 0.9, "relaxed_force_constant_N_per_m": 295, "ligand's_intrinsic_charge_e": -0.3}, {"ligand": "Cl", "count": 1, "distances_Å": {"Si–Cl": 2.045}, "bond_order": 0.86, "relaxed_force_constant_N_per_m": 271, "ligand's_intrinsic_charge_e": -0.32}, {"ligand": "NHEt", "count": 1, "distances_Å": {"Si–N": 1.676}, "bond_order": 0.91, "relaxed_force_constant_N_per_m": 492, "ligand's_intrinsic_charge_e": -0.3}], "angles_degrees": {"Cl–Si–Cl": [105, 109, 110], "Cl–Si–N": [108, 111, 113]}, "centre's_charge_e": {"intrinsic": 1.24, "Bader": 3.02}, "dipole_moment_D": 2.7, "highest_filled_level_eV": -7.61, "orbital_gap_eV": 7.2, "zero_point_energy_kJ_per_mol": 233.4, "entropy_at_298_K_J_per_mol_K": 420, "strongest_harmonic_infrared_bands_[cm⁻¹,km/mol]": [[586, 200], [615, 178], [1165, 136], [1435, 82], [3043, 50]], "atoms_Å": "Si 0.000 0.000 0.000; Cl -1.738 -0.931 -0.492; Cl 0.767 0.962 -1.626; Cl -0.396 1.473 1.362; C 2.508 -0.996 2.575; C 2.399 -0.913 1.064; N 1.056 -1.168 0.574; H 3.532 -0.803 2.900; H 1.850 -0.266 3.050; H 2.225 -1.989 2.931; H 2.699 0.082 0.724; H 3.095 -1.614 0.594; H 0.692 -2.088 0.764"}}, {"species": "SiCl3", "name": "silicon trichloride", "formula": "Cl3Si", "spin": "doublet", "⟨S²⟩_in_ωB97M-V": 0.752, "starts_relaxed": {"by the learned potential": 16, "by DFT, until clearly higher": 3}, "in_PBE0-D3(BJ)": {"bonds_to_the_centre": [{"ligand": "Cl", "count": 3, "distances_Å": {"Si–Cl": 2.043}, "bond_order": 0.97, "relaxed_force_constant_N_per_m": 277, "ligand's_intrinsic_charge_e": -0.28}], "angles_degrees": {"Cl–Si–Cl": [109]}, "centre's_charge_e": {"intrinsic": 0.83, "Bader": 2.2}, "centre's_intrinsic_spin_population": 0.73, "dipole_moment_D": 0.56, "highest_filled_level_eV": -7.11, "orbital_gap_eV": 3.62, "zero_point_energy_kJ_per_mol": 13.2, "entropy_at_298_K_J_per_mol_K": 320, "strongest_harmonic_infrared_bands_[cm⁻¹,km/mol]": [[162, 2], [237, 5], [470, 19], [586, 336]], "atoms_Å": "Si 0.000 0.000 0.000; Cl 1.492 -1.090 -0.872; Cl 0.584 1.951 0.158; Cl -0.384 -0.747 1.862"}}, {"species": "NHEt", "name": "ethylaminyl radical", "formula": "C2H6N", "smiles": "CC[NH]", "spin": "doublet", "⟨S²⟩_in_ωB97M-V": 0.754}], "run_times": ["search over shapes, conformers and spins, with the learned potential OrbMol-v2, 3 runs (4 to 13 atoms): 11 to 63 s each on 4 vCPUs (AMD EPYC, Intel Xeon).", "PBE0-D3(BJ) relaxations and vibrations, in the DFT code (13 atoms): 173 s on 8 vCPUs (AMD EPYC).", "single points in four functionals, with PBE0's charges and bond orders, in the DFT code (13 atoms): 73 s on 8 vCPUs (AMD EPYC).", "PBE0-D3(BJ) relaxations and vibrations, in the DFT code, 2 runs (4 to 9 atoms): 27 to 69 s each on 4 vCPUs (AMD EPYC).", "single points in four functionals, with PBE0's charges and bond orders, in the DFT code, 2 runs (4 to 9 atoms): 15 to 35 s each on 4 vCPUs (AMD EPYC).", "CCSD(T) in a triple-zeta basis, and MP2 in a quadruple-zeta one, in the DFT code (13 atoms): 116 s on 16 vCPUs (AMD EPYC).", "CCSD(T) in a triple-zeta basis, and MP2 in a quadruple-zeta one, in the DFT code, 2 runs (4 to 9 atoms): 19 to 43 s each on 8 vCPUs (AMD EPYC).", "PBE0-D3(BJ) single points of the two unrelaxed fragments, in the DFT code (4 atoms): 7 s on 4 vCPUs (AMD EPYC)."]}